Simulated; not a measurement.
{"formula": "YbMgNiH4", "space_group": "P2_13", "property": "Seebeck coefficient against doping and temperature", "of": {"carriers": "electrons"}, "method": {"name": "Boltzmann equation at a constant relaxation time, on r²SCAN's bands with spin–orbit coupling", "program": "The DFT code and BoltzTraP2 26.3.1", "known_error": "In our tests on 18 doped crystals with gaps under 1 eV in r²SCAN, it missed 76 measured coefficients by 24 μV/K in the median, and nine in ten by under 100."}, "notes": ["BoltzTraP2 interpolated the bands from 58 k-points that symmetry leaves distinct, and misses further points near the edges by about 1 meV.", "The undoped values hang on the gap, and the coefficient above all on the assumption that electrons and holes have the same relaxation time.", "Each mass is that of one parabolic band with as many electrons and the same conductivity or Seebeck coefficient. Those are of the electrons alone, and count the undoped crystal's own among them.", "While one sign of carrier conducts, the coefficient depends on how the relaxation time changes with energy, and not on its length. The second set of values has scattering in proportion to the density of states, which in doped crystals missed measurements by more, nearly always falling short, and sometimes had the wrong sign.", "Doping only moves the Fermi level in the static crystal's bands, which is crude at 10²¹ per cm³. Phonon drag and polarons are left out, and whether the crystal can be so doped or so heated isn't calculated.", "The remaining notes are on the crystal's structure and ground state.", "r²SCAN binds trivalent Yb too weakly, by about 0.6 eV for each Yb atom beyond its usual error, and divalent YbCl₂ by 0.4, in our tests against measurement.", "r²SCAN puts ytterbium's filled 4f states too high, so the real gap may be much wider than r²SCAN's.", "With spin–orbit coupling a gap in r²SCAN is usually too narrow, so it needn't be nearer the real one than the gap without."], "caution": "Some of these results are doubtful; see the notes after them.", "structure": {"cell": {"a": 6.608}, "sites": [["Yb", "4a", 0.3501, 0.3501, 0.3501], ["Mg", "4a", 0.6585, 0.6585, 0.6585], ["Ni", "4a", 0.0444, 0.0444, 0.0444], ["H", "4a", 0.9069, 0.9069, 0.9069], ["H", "12b", 0.0604, 0.5584, 0.2408]], "relaxed_in": "r²SCAN", "starting_structure": "a calculated one from the Materials Project"}, "values": {"net_doping_per_cm3": [1e+18, 1e+19, 1e+20, 1e+21], "seebeck_coefficient_microvolt_per_K": {"300 K": [-654, -521, -326, -138], "600 K": [-346, -344, -322, -190], "900 K": [-235, -235, -231, -189]}, "seebeck_coefficient_with_scattering_by_density_of_states_microvolt_per_K": {"300 K": [-598, -461, -270, -104], "600 K": [-318, -315, -292, -166], "900 K": [-223, -222, -218, -178]}, "conductivity_over_relaxation_time_1e18_per_ohm_m_s": {"300 K": [0.036, 0.18, 1.7, 16], "600 K": [2.1, 2.2, 2.8, 13], "900 K": [8.4, 8.5, 8.9, 14]}, "undoped_seebeck_coefficient_microvolt_per_K": {"300 K": -678, "600 K": -347, "900 K": -235}, "undoped_seebeck_coefficient_with_scattering_by_density_of_states_microvolt_per_K": {"300 K": -626, "600 K": -318, "900 K": -223}, "undoped_conductivity_over_relaxation_time_1e18_per_ohm_m_s": {"300 K": 0.026, "600 K": 2.1, "900 K": 8.4}, "undoped_carriers_of_each_sign_per_cm3": {"300 K": 1.5e+18, "600 K": 1.6e+20, "900 K": 8.2e+20}, "fermi_level_above_the_conduction_band_bottom_eV": {"300 K": [-0.13, -0.09, -0.03, 0.05], "600 K": [-0.1, -0.1, -0.08, 0.01], "900 K": [-0.06, -0.06, -0.05, -0.01]}, "conductivity_mass_in_electron_masses": {"300 K": [1.6, 1.6, 1.6, 1.8], "600 K": [2.1, 2.1, 2.1, 2.3], "900 K": [2.7, 2.7, 2.8, 2.9]}, "seebeck_mass_in_electron_masses": {"300 K": [5.8, 5.8, 5.8, 5.4], "600 K": [4.7, 4.7, 4.7, 4.4], "900 K": [3.8, 3.8, 3.8, 3.7]}, "highest_power_factor_over_relaxation_time_1e10_W_per_m_K2_s": {"300 K": 31, "600 K": 45, "900 K": 50}, "doping_at_that_power_factor_per_cm3": {"300 K": 7e+20, "600 K": 1e+21, "900 K": 1e+21}, "seebeck_coefficient_at_that_power_factor_microvolt_per_K": {"300 K": -171, "600 K": -190, "900 K": -190}, "gap_of_these_bands_eV": 0.38}, "ground_state": {"method": "r²SCAN", "program": "dft", "energy_above_hull_meV_per_atom": 24, "magnetic_order": "none"}, "notes_on_the_results": {"notes": ["The undoped crystal's own electrons and holes change the coefficient by 10 μV/K or more up to 10¹⁸ per cm³ at 300 K, up to 10²⁰ at 600 K and up to 10²¹ at 900 K, and the second set's often at heavier doping and lower temperature too. Those values hang on the gap, and on giving electrons and holes the same relaxation time. r²SCAN usually makes a gap too narrow. HSE06 gives these bands a gap of 1.86 eV.", "The bands have a gap of 0.38 eV, against a gap of 0.72 eV without spin–orbit coupling. r²SCAN puts empty f bands too low and filled ones too high, so these results would be unreliable if the narrow f bands of Yb lay near a band edge, which this calculation doesn't tell.", "Within 0.3 eV of their bottom, the conduction bands have minima at X (3 valleys, shared by 2 bands), at Γ (one valley) and at Γ (one valley, shared by 2 bands, 0.02 eV higher). Valleys with a barrier of under 15 meV between them count as one.", "The highest power factor is sought among the dopings of 10¹⁷ to 10²¹ per cm³ that give the coefficient the carriers' own sign, and leave the Fermi level within 0.5 eV of the gap. At 600 K it is still rising at one of those limits."]}, "run_times": {"this_property": ["r²SCAN+SOC single point with band energies, 3 runs (28 atoms, 54 k-points): from 35 s (bands at 15 k-points) to 2.2 min (bands at 69 k-points) on 16 vCPUs (Intel Xeon), summing to 3.4 min.", "BoltzTraP2, band interpolation and Boltzmann transport (28 atoms, 48 bands, 58 irreducible k-points): 7 s on 4 vCPUs (AMD EPYC).", "BoltzTraP2, band interpolation and search for valleys (28 atoms, 48 bands, 58 irreducible k-points): 4 s on 4 vCPUs (AMD EPYC).", "Together these used 56 vCPU-minutes."]}}